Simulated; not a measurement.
{"series": "Wet etching of Ge(GeH₃)(OH)₂–OGeH₃, with 3 further water molecules", "what_changes": "the etchant", "about": "These values are gathered from the members' own records, and the series may have further members that aren't given here. A pair of members is compared in the methods that have both. The methods disagree on it if two put it in opposite orders, each by more than any stated margin, and it's otherwise too close to tell if one is within that margin. Signs are counted likewise. A percentage is null where the mean size is within the margin. Agreement between methods doesn't show that they're right.", "quantities": [{"quantity": "the free-energy barrier at 25 °C, in kJ/mol, as the largest rise from the separate reactants, their complex or an intermediate", "methods_and_checks": ["Each cluster is a free molecule, whose name gives the bond that breaks after a dash, or as atoms 1 and 2 of its SMILES, and one step's rate isn't a film's etch rate. The functionals' values are def2-TZVPD single points by PySCF 2.15.1, in SMD water unless another continuum is named, on B3LYP-D4's structures, which a learned potential proposed, and with B3LYP-D4's vibrations. Any CCSD(T) is Psi4 1.11's DLPNO, with MP2's correction to the basis limit and ωB97M-V's solvation. The separate reactants are the cluster alone, and the etchant with its waters, each at 1 mol/L but for water, which is pure. Every method's barrier is along the path whose top is the lowest found by ωB97M-V, though it may start from a minimum beside that path, and every method's highest free energy is on that same path, which needn't be the lowest by the other methods. These calculations missed their check against measurements. ωB97M-V's barriers are 13 kJ/mol (17%) off on average for molecules in water, and order 49 of 53 clearly different pairs rightly, but its differences are about as far off as the measured ones are large. Against films' etch rates it's 27 kJ/mol (30%) off for Si, Ge and their compounds, and 44 (54%) too low for metals' oxides. It orders only 24 of 35 clear pairs of films rightly, and wrongly makes nitride faster than silica in dilute HF, and Ge slower than Si in H₂O₂.", {"for": ["OH⁻", "H₃O⁺ (hydrolysis)"], "about": "Water's own path also runs in such a bath, so a barrier above water's doesn't mean that this etchant slows the step."}, {"for": ["H₃O⁺ (hydrolysis)"], "about": "H₃O⁺ has to stay beside the bond, and one of its own few waters attacks, so its barrier is probably higher than in a bath. "}, {"for": ["HF with H₃O⁺", "HCl"], "about": "The etchant's parts start together, and the cost of bringing them together from a dilute bath is left out."}], "members": [{"member": "water", "note": "Associative.", "ωB97M-V": 90.8, "PBE0-D3(BJ)": 85.8, "r²SCAN-D4": 74.3, "LC-ωPBE-D3(BJ)": 91.6, "ωB97M-V in C-PCM": 86.5}, {"member": "OH⁻", "note": "Associative.", "ωB97M-V": 32.8, "PBE0-D3(BJ)": 36.6, "r²SCAN-D4": 27.2, "LC-ωPBE-D3(BJ)": 40.1, "ωB97M-V in C-PCM": 18.0}, {"member": "H₃O⁺ (hydrolysis)", "note": "Associative.", "PBE0-D3(BJ)": 43.6, "r²SCAN-D4": 38.8, "LC-ωPBE-D3(BJ)": 46.8, "ωB97M-V in C-PCM": 43.8}, {"member": "HF", "note": "Associative.", "ωB97M-V": 54.6, "PBE0-D3(BJ)": 60.2, "r²SCAN-D4": 52.6, "LC-ωPBE-D3(BJ)": 58.1, "ωB97M-V in C-PCM": 59.2}, {"member": "F⁻", "note": "Associative.", "ωB97M-V": 76.8, "PBE0-D3(BJ)": 73.8, "r²SCAN-D4": 63.1, "LC-ωPBE-D3(BJ)": 83.6, "ωB97M-V in C-PCM": 59.8}, {"member": "HF₂⁻", "note": "Associative.", "ωB97M-V": 50.7, "PBE0-D3(BJ)": 55.8, "r²SCAN-D4": 40.6, "LC-ωPBE-D3(BJ)": 59.7, "ωB97M-V in C-PCM": 46.1}, {"member": "HF with H₃O⁺", "note": "Associative. Its zero leaves out the coming together of HF and H₃O⁺ from a dilute bath, whose free energy is +21 kJ/mol by ωB97M-V at 1 mol/L, from three waters round each.", "ωB97M-V": 21.5, "PBE0-D3(BJ)": 28.0, "LC-ωPBE-D3(BJ)": 28.4, "ωB97M-V in C-PCM": 27.5}, {"member": "H₃PO₄", "note": "Associative.", "ωB97M-V": 47.7, "PBE0-D3(BJ)": 45.8, "r²SCAN-D4": 41.1, "LC-ωPBE-D3(BJ)": 46.7, "ωB97M-V in C-PCM": 58.5}, {"member": "HCl", "note": "Associative. Its zero leaves out the coming together of Cl⁻ and H₃O⁺ from a dilute bath, whose free energy is +22 kJ/mol by ωB97M-V at 1 mol/L, from three waters round each.", "ωB97M-V": 17.5, "PBE0-D3(BJ)": 21.4, "r²SCAN-D4": 24.5, "LC-ωPBE-D3(BJ)": 20.4, "ωB97M-V in C-PCM": 13.6}, {"member": "H₂O₂, keeping its O–O bond", "note": "Associative.", "ωB97M-V": 82.5, "PBE0-D3(BJ)": 76.1, "r²SCAN-D4": 59.9, "LC-ωPBE-D3(BJ)": 86.9, "ωB97M-V in C-PCM": 76.3}]}, {"quantity": "the path's highest free energy above the separate reactants at 25 °C, in kJ/mol", "methods_and_checks": ["Each cluster is a free molecule, whose name gives the bond that breaks after a dash, or as atoms 1 and 2 of its SMILES, and one step's rate isn't a film's etch rate. The functionals' values are def2-TZVPD single points by PySCF 2.15.1, in SMD water unless another continuum is named, on B3LYP-D4's structures, which a learned potential proposed, and with B3LYP-D4's vibrations. Any CCSD(T) is Psi4 1.11's DLPNO, with MP2's correction to the basis limit and ωB97M-V's solvation. The separate reactants are the cluster alone, and the etchant with its waters, each at 1 mol/L but for water, which is pure. Every method's barrier is along the path whose top is the lowest found by ωB97M-V, though it may start from a minimum beside that path, and every method's highest free energy is on that same path, which needn't be the lowest by the other methods. These calculations missed their check against measurements. ωB97M-V's barriers are 13 kJ/mol (17%) off on average for molecules in water, and order 49 of 53 clearly different pairs rightly, but its differences are about as far off as the measured ones are large. Against films' etch rates it's 27 kJ/mol (30%) off for Si, Ge and their compounds, and 44 (54%) too low for metals' oxides. It orders only 24 of 35 clear pairs of films rightly, and wrongly makes nitride faster than silica in dilute HF, and Ge slower than Si in H₂O₂.", {"for": ["OH⁻", "H₃O⁺ (hydrolysis)"], "about": "Water's own path also runs in such a bath, so a barrier above water's doesn't mean that this etchant slows the step."}, {"for": ["H₃O⁺ (hydrolysis)"], "about": "H₃O⁺ has to stay beside the bond, and one of its own few waters attacks, so its barrier is probably higher than in a bath. "}, {"for": ["HF with H₃O⁺", "HCl"], "about": "The etchant's parts start together, and the cost of bringing them together from a dilute bath is left out."}], "members": [{"member": "water", "ωB97M-V": 90.8, "PBE0-D3(BJ)": 85.8, "r²SCAN-D4": 74.3, "LC-ωPBE-D3(BJ)": 91.6, "ωB97M-V in C-PCM": 86.5}, {"member": "OH⁻", "ωB97M-V": 32.8, "PBE0-D3(BJ)": 36.6, "r²SCAN-D4": 27.2, "LC-ωPBE-D3(BJ)": 40.1, "ωB97M-V in C-PCM": 18.0}, {"member": "H₃O⁺ (hydrolysis)", "PBE0-D3(BJ)": 43.6, "r²SCAN-D4": 38.8, "LC-ωPBE-D3(BJ)": 46.8, "ωB97M-V in C-PCM": 43.8}, {"member": "HF", "ωB97M-V": 54.6, "PBE0-D3(BJ)": 60.2, "r²SCAN-D4": 52.6, "LC-ωPBE-D3(BJ)": 58.1, "ωB97M-V in C-PCM": 59.2}, {"member": "F⁻", "ωB97M-V": 76.8, "PBE0-D3(BJ)": 73.8, "r²SCAN-D4": 63.1, "LC-ωPBE-D3(BJ)": 83.6, "ωB97M-V in C-PCM": 59.8}, {"member": "HF₂⁻", "ωB97M-V": 50.7, "PBE0-D3(BJ)": 55.8, "r²SCAN-D4": 40.6, "LC-ωPBE-D3(BJ)": 59.7, "ωB97M-V in C-PCM": 46.1}, {"member": "HF with H₃O⁺", "ωB97M-V": 21.5, "PBE0-D3(BJ)": 28.0, "LC-ωPBE-D3(BJ)": 28.4, "ωB97M-V in C-PCM": 21.8}, {"member": "H₃PO₄", "ωB97M-V": 47.7, "PBE0-D3(BJ)": 44.6, "r²SCAN-D4": 39.6, "LC-ωPBE-D3(BJ)": 46.7, "ωB97M-V in C-PCM": 58.5}, {"member": "HCl", "ωB97M-V": 17.5, "PBE0-D3(BJ)": 21.4, "r²SCAN-D4": 24.5, "LC-ωPBE-D3(BJ)": 20.4, "ωB97M-V in C-PCM": 13.6}, {"member": "H₂O₂, keeping its O–O bond", "ωB97M-V": 82.5, "PBE0-D3(BJ)": 76.1, "r²SCAN-D4": 59.9, "LC-ωPBE-D3(BJ)": 86.9, "ωB97M-V in C-PCM": 76.3}]}, {"quantity": "the free energy of the whole reaction with the neutral reagent, between separate molecules with no explicit water at 25 °C, in kJ/mol", "methods_and_checks": ["Each cluster is a free molecule, whose name gives the bond that breaks after a dash, or as atoms 1 and 2 of its SMILES, and one step's rate isn't a film's etch rate. The functionals' values are def2-TZVPD single points by PySCF 2.15.1, in SMD water unless another continuum is named, on B3LYP-D4's structures, which a learned potential proposed, and with B3LYP-D4's vibrations. Any CCSD(T) is Psi4 1.11's DLPNO, with MP2's correction to the basis limit and ωB97M-V's solvation. The separate reactants are the cluster alone, and the etchant with its waters, each at 1 mol/L but for water, which is pure.", "Against eight measured equilibria, ωB97M-V's net reactions are 28 kJ/mol (109%) too favourable for the four in which HF replaces a borate's OH, and 6 (47%) off on average for the rest.", {"for": ["HF"], "about": "Against the NBS tables (Wagman et al., J. Phys. Chem. Ref. Data 11, Suppl. 2, 1982), ωB97M-V in SMD hydrates a lone HF 14 kJ/mol (43%) too weakly, and a water 4 kJ/mol (16%) too strongly, which by itself makes the side with HF too high."}], "members": [{"member": "water", "ωB97M-V": -4.4, "PBE0-D3(BJ)": -4.1, "r²SCAN-D4": -5.1, "LC-ωPBE-D3(BJ)": -2.3, "CCSD(T)": -2.2, "ωB97M-V in C-PCM": -2.5}, {"member": "HF", "ωB97M-V": -35.4, "PBE0-D3(BJ)": -32.5, "r²SCAN-D4": -36.4, "LC-ωPBE-D3(BJ)": -32.3, "CCSD(T)": -28.6, "ωB97M-V in C-PCM": -30.1}, {"member": "H₃PO₄", "ωB97M-V": -12.7, "PBE0-D3(BJ)": -12.4, "r²SCAN-D4": -10.4, "LC-ωPBE-D3(BJ)": -11.0, "CCSD(T)": -9.8, "ωB97M-V in C-PCM": -7.2}, {"member": "HCl", "ωB97M-V": -40.4, "PBE0-D3(BJ)": -44.9, "r²SCAN-D4": -41.2, "LC-ωPBE-D3(BJ)": -35.7, "CCSD(T)": -37.5, "ωB97M-V in C-PCM": -33.8}, {"member": "H₂O₂, keeping its O–O bond", "ωB97M-V": 8.7, "PBE0-D3(BJ)": 10.8, "r²SCAN-D4": 6.0, "LC-ωPBE-D3(BJ)": 13.5, "CCSD(T)": 9.6, "ωB97M-V in C-PCM": 9.4}], "agreement": {"margin": 4.0, "all methods": {"on_each_member's_sign": {"agree": 4, "disagree": 0, "too_close_to_tell": 1}, "on_each_pair's_order": {"agree": 9, "disagree": 0, "too_close_to_tell": 1}}, "PBE0-D3(BJ) against ωB97M-V": {"on_each_member's_sign": {"agree": 5, "disagree": 0}, "on_each_pair's_order": {"agree": 10, "disagree": 0}, "mean_difference": 0.22, "mean_absolute_difference_as_percent_of_the_mean_size": 9.9, "mean_absolute_difference_in_changes_between_members_as_percent_of_their_mean_size": 12.8}, "r²SCAN-D4 against ωB97M-V": {"on_each_member's_sign": {"agree": 5, "disagree": 0}, "on_each_pair's_order": {"agree": 10, "disagree": 0}, "mean_difference": -0.58, "mean_absolute_difference_as_percent_of_the_mean_size": 7.4, "mean_absolute_difference_in_changes_between_members_as_percent_of_their_mean_size": 8.0}, "LC-ωPBE-D3(BJ) against ωB97M-V": {"on_each_member's_sign": {"agree": 4, "disagree": 0, "too_close_to_tell": 1}, "on_each_pair's_order": {"agree": 9, "disagree": 0, "too_close_to_tell": 1}, "mean_difference": 3.28, "mean_absolute_difference_as_percent_of_the_mean_size": 16.1, "mean_absolute_difference_in_changes_between_members_as_percent_of_their_mean_size": 6.8}, "CCSD(T) against ωB97M-V": {"on_each_member's_sign": {"agree": 4, "disagree": 0, "too_close_to_tell": 1}, "on_each_pair's_order": {"agree": 10, "disagree": 0}, "mean_difference": 3.14, "mean_absolute_difference_as_percent_of_the_mean_size": 15.5, "mean_absolute_difference_in_changes_between_members_as_percent_of_their_mean_size": 9.7}, "ωB97M-V in C-PCM against ωB97M-V": {"on_each_member's_sign": {"agree": 4, "disagree": 0, "too_close_to_tell": 1}, "on_each_pair's_order": {"agree": 9, "disagree": 0, "too_close_to_tell": 1}, "mean_difference": 4.0, "mean_absolute_difference_as_percent_of_the_mean_size": 19.7, "mean_absolute_difference_in_changes_between_members_as_percent_of_their_mean_size": 11.9}}}]}